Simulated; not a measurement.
{"formula": "MnCoIrGa", "space_group": "F-43m", "property": "magnetic ground state among collinear orders", "method": {"name": "r²SCAN", "program": "dft", "known_error": "On metals of V to Ni other than oxides and halides in our tests, it told rightly whether a magnet has a net moment or is an antiferromagnet in 82 of 96, made strong magnets' net moments 14% too large on average, and gave moments to 13 of 22 that have no magnetic order. Its competing phases and elements may have used any of our builds. Put on one zero, their energies agreed within 0.13 meV per atom in nine of ten, but about one magnetic run in fifty ended in another state."}, "notes": ["The moments are spins alone, and a site's is that within a sphere whose radius is about 0.4 of its atom's shortest bond.", "The values with spin–orbit coupling rest on a further run, with no atom moved and the spins started along c. All the others leave it out.", "Plain r²SCAN's moments in the antiferromagnetic metals that we tested were about right where the measured ones are large, but 1 to 2 μB too high where those are about 2 μB or less. Plain r²SCAN also gives moments, small or large, to many metals that have no magnetic order."], "caution": "Some of these results are doubtful; see the notes after them.", "structure": {"cell": {"a": 5.945}, "sites": [["Mn", "4a", 0, 0, 0], ["Co", "4c", 0.25, 0.25, 0.25], ["Ir", "4d", 0.75, 0.75, 0.75], ["Ga", "4b", 0.5, 0.5, 0.5]], "relaxed_in": "r²SCAN", "starting_structure": "a calculated one from the Open Quantum Materials Database"}, "values": {"magnetic_order": "antiferromagnetic", "kind_of_order_is_decided_in_this_method": true, "net_moment_μB_per_formula_unit": 0.0, "site_moments_μB": {"Mn": [3.57, -3.57], "Co": [1.52, -1.52], "Ir": [0.1, -0.1]}, "with_spin_orbit": {"sizes_of_spin_moments_μB": {"Mn": 3.56, "Co": 1.51}}, "without_it_on_the_same_k_points": {"sizes_of_spin_moments_μB": {"Mn": 3.57, "Co": 1.51}}, "list_of_orders": [{"order": "the ground state's order (spins opposed in 1/4 of the Co–Mn pairs at 2.56 Å, half of the Mn–Mn pairs at 4.18 Å and half of the Co–Co pairs at 4.18 Å)", "energy_meV_per_magnetic_atom": -22}, {"order": "parallel spins", "energy_meV_per_magnetic_atom": 0}, {"order": "spins opposed in 1/4 of the Co–Mn pairs at 2.56 Å, half of the Mn–Mn pairs at 4.18 Å and none of the Co–Co pairs at 4.18 Å", "energy_meV_per_magnetic_atom": 7.8}, {"order": "Co opposed to Mn (spins opposed in all of the Co–Mn pairs at 2.56 Å, none of the Mn–Mn pairs at 4.18 Å and none of the Co–Co pairs at 4.18 Å)", "energy_meV_per_magnetic_atom": 277}]}, "ground_state": {"method": "r²SCAN", "program": "dft", "energy_above_hull_meV_per_atom": 0}, "notes_on_the_results": {"notes": ["By their coarse meshes of k-points, the list's energies can be several meV off.", "Spins are opposed in 1/4 of the Co–Mn pairs at 2.57 Å.", "This is the lowest state found from eight collinear starts. The list's distances and energies, per Mn or Co atom, are from rougher runs with fewer k-points, on the structure relaxed from parallel spins. With the two compared states relaxed and with the full k-points, this state lies 37 meV per Mn or Co atom below parallel spins. The list leaves out further states, from +42 up.", "In its magnetic order, a distortion strains the crystal by up to 0.5% and shifts atoms by up to 0.03 Å, which is averaged out in the structure that is given."]}}